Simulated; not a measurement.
{"formula": "HfTiGe4", "space_group": "Amm2", "property": "electric field gradients and quadrupole couplings", "method": {"name": "r²SCAN", "program": "dft", "known_error": "In our tests on 74 crystals, 83 quadrupole couplings of various elements lay typically 10% from the measured ones, and within 25% four times in five, though small ones can be far off."}, "notes": ["The gradients are for atoms at rest. Vzz is the tensor's principal value of largest size. A coupling is the size of eQVzz/h, for the isotope's tabulated quadrupole moment Q (Stone, IAEA, INDC(NDS)-0833, 2021). A site's number counts its element's sites in the structure's order.", "Spin–orbit coupling is left out, which can move the gradients at and beside Hf. In our tests it moved some heavy elements' by next to nothing, and Bi's in Bi₂Se₃ by over half."], "caution": "Some of these results are doubtful; see the notes after them.", "values": {"sites": {"Hf": {"Vzz_1e21_V_per_m2": 4.57, "asymmetry": 0.74, "isotope": "177Hf", "quadrupole_coupling_size_MHz": 372, "highest_NQR_line_MHz": 75.1}, "Ti": {"Vzz_1e21_V_per_m2": 0.47, "asymmetry": 0.68, "Vzz_axis": "along b", "isotope": "49Ti", "quadrupole_coupling_size_MHz": 2.78, "highest_NQR_line_MHz": 0.567}, "Ge1": {"Vzz_1e21_V_per_m2": -10.4, "asymmetry": 0.01, "isotope": "73Ge", "quadrupole_coupling_size_MHz": 49.5, "highest_NQR_line_MHz": 8.25}, "Ge2": {"Vzz_1e21_V_per_m2": 13.6, "asymmetry": 0.41, "isotope": "73Ge", "quadrupole_coupling_size_MHz": 64.5, "highest_NQR_line_MHz": 10.6}, "Ge3": {"Vzz_1e21_V_per_m2": 13.7, "asymmetry": 0.35, "isotope": "73Ge", "quadrupole_coupling_size_MHz": 64.8, "highest_NQR_line_MHz": 10.7}, "Ge4": {"Vzz_1e21_V_per_m2": -10.7, "asymmetry": 0.03, "isotope": "73Ge", "quadrupole_coupling_size_MHz": 50.9, "highest_NQR_line_MHz": 8.48}}}, "structure": {"cell": {"a": 3.709, "b": 3.725, "c": 14.726}, "sites": [["Hf", "2a", 0, 0, 0], ["Ti", "2b", 0.5, 0, 0.2132], ["Ge", "2a", 0, 0, 0.3533], ["Ge", "2a", 0, 0, 0.6723], ["Ge", "2b", 0.5, 0, 0.5525], ["Ge", "2b", 0.5, 0, 0.8527]], "relaxed_in": "r²SCAN", "starting_structure": "a calculated one, made by putting other elements into a structure from the Materials Project or the Crystallography Open Database and relaxing it with the learned potential PET-OMat"}, "ground_state": {"method": "r²SCAN", "program": "dft", "energy_above_hull_meV_per_atom": 52, "magnetic_order": "none"}, "notes_on_the_results": {"notes": ["At Ti, a coarser mesh of k-points changes the gradient by 6%.", "At Hf, Ge1, Ge2, Ge3 and Ge4, a coarser mesh of k-points may change the gradient by up to a quarter, or by 0.04 × 10²¹ V/m² where it is small."]}, "run_times": {"this_property": ["r²SCAN single point with electric field gradients (6 atoms, 3,840 k-points): 35 s on 16 vCPUs (AMD EPYC).", "r²SCAN single point with electric field gradients (6 atoms, 1,728 k-points): 71 s on 4 vCPUs (AMD EPYC).", "Together these used 14 vCPU-minutes."]}}